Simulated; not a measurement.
{"formula": "Na3UGe2Se6", "space_group": "C2/m", "property": "band gap", "method": {"name": "HSE06, without phonons or spin–orbit coupling", "program": "dft", "known_error": "We have no test on such magnets, and in our tests on four magnetic dioxides of actinides HSE06 missed the measured gap by 0.3 eV on average."}, "notes": ["Whether the gap is direct is judged in the zone of the magnetic cell, which is twice as large as the crystal's primitive cell and folds its bands.", "Spin–orbit coupling, which is left out, splits a partly filled f shell, and may change this gap markedly.", "The remaining notes are on the crystal's structure and ground state.", "A partly filled 5f shell has several states in r²SCAN, and a calculation can end in one that is up to 0.1 eV per atom above the lowest, with another gap and another ranking of the magnetic orders.", "The ground state's moments on uranium are the spins alone, without the orbital moments that spin–orbit coupling brings. The real moments on uranium, and their order, may be quite different, or they may vanish.", "r²SCAN puts the filled 5f levels of uranium too high and the empty ones too low, so the real gap may be much wider than r²SCAN's.", "r²SCAN+rVV10 can choose the wrong magnetic order, or give one to a crystal that really has none."], "values": {"band_gap_eV": 1.48, "gap_type": "indirect", "least_direct_gap_eV": 1.56, "band_gap_with_spin_orbit_eV": null}, "structure": {"cell": {"a": 7.078, "b": 12.259, "c": 7.118, "beta": 109.33}, "sites": [["Na", "2a", 0, 0, 0], ["Na", "4g", 0, 0.3289, 0], ["U", "2d", 0, 0.5, 0.5], ["Ge", "4h", 0, 0.1653, 0.5], ["Se", "4i", 0.2483, 0, 0.7244], ["Se", "8j", 0.2382, 0.3368, 0.7247]], "relaxed_in": "r²SCAN+rVV10", "starting_structure": "a calculated one from the Alexandria database"}, "ground_state": {"method": "r²SCAN+rVV10", "program": "dft", "energy_above_hull_meV_per_atom": 40, "band_gap_eV": 0.95, "band_gap_with_spin_orbit_eV": 0.86, "magnetic_order": "antiferromagnetic"}, "notes_on_the_results": {"notes": ["HSE06 with spin–orbit coupling isn't set up here for magnets. The change that the coupling makes in r²SCAN+rVV10 would leave a gap of 1.39 eV, but what it does to this partly filled shell there needn't hold in HSE06."]}, "run_times": {"this_property": ["HSE06 single point with band energies, 2 runs (24 atoms, 18 k-points, bands at 7 k-points, spin-polarised): 21 to 35 min each on 32 vCPUs (Intel Xeon).", "PBEsol+U single point, 2 runs (24 atoms, 4 k-points, spin-polarised): 26 s to 7.0 min each on 4 vCPUs (Intel Xeon).", "PBEsol+U search for the lowest filling of the orbitals (24 atoms, 4 k-points, spin-polarised, light settings): 10 min on 4 vCPUs (Intel Xeon).", "Together these used 31 vCPU-hours."]}}